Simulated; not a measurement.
{"property": "how strain changes a hop's barrier", "host": "α-Al2O3", "formula": "Al2O3", "defect": "an interstitial N", "symbol": "N_i", "method": "Plane-wave PAW DFT, in a supercell of 190 sites with one k-point away from Γ, Gaussian smearing of 0.01 eV and no symmetry, at 0 K and without vibrations, dispersion or spin–orbit coupling. The starts are the lowest form and the highest saddle of the lowest path for long-range travel that a search with elastic bands had found in r²SCAN, without strain and with an older build. r²SCAN relaxed the atoms to 0.005 eV/Å without strain, and to 0.01 at each strain of the series. The saddle, to twice those forces, came from a minimum-mode search that tested its curvature and order once but not its ends, and was mostly followed by relaxations across that mode and our own Newton steps along it. HSE06 and PBEsol each moved the atoms again, without strain. Each method has its own lattice and elastic constants, and its cutoff's middle is 570 eV in r²SCAN, 510 eV in HSE06 and 510 eV in PBEsol. Each relaxed cell was searched for lower electronic states. A strained one starts from the unstrained structure and magnetic order, so another form may come lower under strain. Dipoles come from the stress less the perfect supercell's, averaged over the defect's own symmetry. Charged formation energies have Kumagai and Oba's correction, with r²SCAN's static permittivity and its slope in the strain. Their dipoles take the band edge's own slope, in place of the program's estimated offset. A barrier is a plain difference of energies.", "known_error": "This kind missed its check against measurements. The main methods missed five measured migration volumes, all small, by 93% of their mean size on average. Only one was in a host with a gap, germanium, where r²SCAN has the right sign but over twice the size. No saddle's anisotropy was checked. A migration volume can depend on the supercell's size, mostly in oxides and Ge. In r²SCAN a larger supercell changed 13 of 77 migration volumes by over 10% and 0.5 Å³, with a median of 19% among those. Ten of them were among the 32 in oxides, and two among the five in Ge.", "definitions": "Strain and stress are positive in tension. The conventional cell's a lies along x and its b in the plane of x and y, and tensors are listed as xx, yy, zz, yz, xz and xy. The elastic dipole is minus the formation energy's slope in the strain, with the atoms' chemical potentials fixed. The relaxation volume is that energy's slope in the pressure, where 1 Å³ is 6.24 meV/GPa. It's the crystal's change of volume at a fixed number of sites. An atom's listed neighbours are only its nearest, and may leave out bonds that are over about a tenth longer. A charged defect's values depend on where its electrons go, and have the Fermi level tied to the valence band's top unless they name the conduction band. Where a strain splits either edge, dipoles and slopes take its mean. The barrier is the saddle's energy over the lowest form's, which needn't lie beside it, and leaves out the defect's formation. The migration dipole is the saddle's less the mean over the lowest form's orientations, and a positive migration volume means that pressure raises the barrier. Under biaxial strain the crystal is a film on the named plane with a free face, and under uniaxial stress a bar along the named direction with free sides, both by linear elasticity. Slopes are for the printed orientation under each equivalent plane or direction. The series takes at each sign the one that lowers the energy most, as if the defect could turn, and does so for the form and the saddle separately, so it gives the easiest copy of this hop, which needn't be enough for long-range travel. The barrier's slopes hold only while a strain splits the lowest form's orientations by less than kT.", "notes": ["In its lowest form the added N has taken a site of O, and the lattice nearby has made room for the O that it ousted.", "This charge needn't be the stable one at a given Fermi level."], "host_crystal": {"space_group": "R-3c", "a_b_c_Å": {"r²SCAN": [4.759, 4.759, 12.996], "HSE06": [4.753, 4.753, 12.98], "PBEsol": [4.774, 4.774, 13.014]}, "volume_per_atom_Å3": {"r²SCAN": 8.5, "HSE06": 8.46, "PBEsol": 8.56}, "bulk_modulus_GPa": {"r²SCAN": 255, "HSE06": 258, "PBEsol": 242}, "elastic_constants_in_r²SCAN_GPa": {"C11": 499, "C12": 162, "C13": 119, "C14": 22, "C24": -22, "C33": 503, "C44": 150, "C56": 22, "C66": 168}, "band_gap_eV": {"r²SCAN": 7.15, "HSE06": 8.17, "PBEsol": 6.04}, "gap_under_pressure_meV_per_GPa": {"r²SCAN": 49.6, "HSE06": 51.3, "PBEsol": 49.4}}, "lowest_form": {"charge": -3, "net_spin_μB": 0, "structure_in_r²SCAN": {"point_group_within_0.1_Å": "1", "in_words": "One N has 4 Al at 1.85 to 1.92 Å, and lies on a site of O, which in the perfect crystal has 4 neighbours at a mean 1.91 Å. One O lies between the sites, with 4 Al at 1.84 to 1.91 Å and 2 O at 2.17 to 2.20 Å. One O lies between the sites, with 4 Al at 1.85 to 1.93 Å and 2 O at 2.17 to 2.19 Å. A site of O, which in the perfect crystal has 4 neighbours at a mean 1.91 Å, is empty, with 2 Al at 1.63 to 1.67 Å and 2 Al at 2.01 to 2.02 Å from its middle. The host's other largest moves are Al by 0.42 Å, O by 0.41 Å, Al by 0.37 Å and O by 0.34 Å.", "nearest_atoms_Å": ["O 0.56 0.52 0.96", "O -0.40 0.97 -0.93", "N -0.08 -1.95 -0.02", "Al 1.42 0.54 -0.66", "Al -0.77 1.82 0.66", "Al 1.53 -2.21 0.84", "Al -0.78 -3.47 -0.81", "Al -0.70 -0.86 1.38", "Al -0.86 -0.81 -1.36", "Al 1.40 0.57 2.66", "Al -0.74 1.75 -2.65", "O -1.97 0.43 -2.36", "O 0.86 -1.15 2.37", "O 0.72 2.25 2.42", "O 1.03 2.01 -2.40"]}, "Bader_charges_and_volumes_in_r²SCAN": "N -2.44 e and 14.4 Å³; O -1.73 e and 10.2 Å³; O -1.73 e and 10.3 Å³; the perfect host's Al +2.60 e and 3.1 Å³; the perfect host's O -1.73 e and 12.1 Å³", "elastic_dipole_eV": {"r²SCAN": [39.5, 34.5, 4.5, -1.4, 4.1, 0.1], "HSE06": [39.4, 34.4, 4.7, -1.5, 4.1, 0.1], "PBEsol": [36.7, 32.0, 1.9, -1.2, 3.6, 0.0]}, "relaxation_volume_Å3": {"r²SCAN": 16.0, "HSE06": 15.8, "PBEsol": 15.1}, "relaxation_volume_with_the_Fermi_level_at_the_conduction_band_Å3": {"r²SCAN": -7.9, "HSE06": -8.8, "PBEsol": -8.7}}, "saddle": {"charge": -3, "net_spin_μB": 0, "structure_in_r²SCAN": {"point_group_within_0.1_Å": "1", "in_words": "One N lies between the sites, with 3 Al at 1.81 to 1.85 Å and 1 Al at 2.11 Å. One O lies between the sites, with 4 Al at 1.81 to 1.97 Å. A site of O, which in the perfect crystal has 4 neighbours at a mean 1.91 Å, is empty, with 2 Al at 1.67 to 1.75 Å, 1 Al at 1.95 Å and 1 Al at 2.11 Å from its middle. The host's other largest moves are O by 0.68 Å, Al by 0.61 Å, Al by 0.44 Å and O by 0.34 Å.", "nearest_atoms_Å": ["O -0.24 -0.70 -0.85", "N 0.13 0.82 0.82", "Al -0.73 -1.38 0.75", "Al -0.76 1.20 -0.72", "Al -0.62 1.17 2.46", "Al 1.60 -0.05 1.52", "Al -0.70 -1.35 -2.58", "Al 1.56 -0.16 -1.27", "Al 1.43 2.48 0.78", "O 1.14 1.17 2.78", "O -1.78 0.09 -2.35"]}, "Bader_charges_and_volumes_in_r²SCAN": "N -2.42 e and 12.4 Å³; O -1.73 e and 10.5 Å³", "elastic_dipole_eV": {"r²SCAN": [40.8, 35.8, 10.1, -1.3, 4.3, -6.7], "HSE06": [40.7, 35.9, 10.1, -1.3, 4.3, -6.6], "PBEsol": [37.9, 32.8, 6.3, -1.6, 3.9, -6.3]}, "relaxation_volume_Å3": {"r²SCAN": 17.8, "HSE06": 17.6, "PBEsol": 16.5}, "relaxation_volume_with_the_Fermi_level_at_the_conduction_band_Å3": {"r²SCAN": -6.1, "HSE06": -7.1, "PBEsol": -7.2}}, "hop": {"largest_moves_between_its_ends": "N by (-0.5, -1.0, -0.4) Å, O by (-0.1, 0.8, -0.9) Å and O by (-0.2, -0.2, -0.8) Å", "barrier_eV": {"r²SCAN": 2.5, "HSE06": 2.46, "PBEsol": 2.28}, "migration_dipole_eV": {"r²SCAN": [3.8, -1.1, 5.6, -1.3, 4.3, -6.7], "HSE06": [3.8, -1.0, 5.5, -1.3, 4.3, -6.6], "PBEsol": [3.6, -1.5, 4.3, -1.6, 3.9, -6.3]}, "migration_volume_Å3": {"r²SCAN": 1.8, "HSE06": 1.8, "PBEsol": 1.5}, "slopes_of_the_barrier": {"meV_per_%_of_biaxial_strain": {"(0 0 1)": {"r²SCAN": 0, "HSE06": -1, "PBEsol": 0}}, "meV_per_%_of_strain_under_uniaxial_stress": {"[1 0 0]": {"r²SCAN": -35, "HSE06": -34, "PBEsol": -36}, "[0 1 0]": {"r²SCAN": -65, "HSE06": -65, "PBEsol": -58}, "[1 1 0]": {"r²SCAN": 99, "HSE06": 98, "PBEsol": 94}}}, "classical_rates_with_an_assumed_prefactor_of_1e13_per_s": {"at_400_°C": {"log10_of_hops_per_s": {"r²SCAN": -5.7, "HSE06": -5.4, "PBEsol": -4.1}, "factor_at_1_GPa_of_pressure": {"r²SCAN": 0.82, "HSE06": 0.83, "PBEsol": 0.85}, "range_of_the_methods_in_decades": 1.6}, "at_1000_°C": {"log10_of_hops_per_s": {"r²SCAN": 3.1, "HSE06": 3.3, "PBEsol": 4.0}, "factor_at_1_GPa_of_pressure": {"r²SCAN": 0.9, "HSE06": 0.9, "PBEsol": 0.92}, "range_of_the_methods_in_decades": 0.8}}}, "agreement_of_the_methods": "Each of the defect's volumes and slopes has 3 methods. Of the 8 that aren't close to zero, they agree on every sign, and their range is a median 9% of the largest size.", "series_in_r²SCAN": {"hydrostatic_pressure": {"volume_change_%": [-1.5, 0.0, 1.5], "pressure_GPa": [3.96, 0.0, -3.71], "lowest_form": {"mean_distance_from_N_to_its_4_nearest_Al_Å": [1.867, 1.875, 1.883]}, "saddle": {"mean_distance_from_N_to_its_3_nearest_Al_Å": [1.835, 1.835, 1.835]}, "barrier_eV": [2.537, 2.496, 2.451]}, "biaxial_strain_on_(0 0 1)": {"strain_%": [-2.0, -1.0, 0.0, 1.0, 2.0], "stress_GPa": [-12.97, -6.27, 0.0, 5.85, 11.31], "volume_change_per_unit_strain": 1.53, "lowest_form": {"mean_distance_from_N_to_its_4_nearest_Al_Å": [1.859, 1.867, 1.875, 1.883, 1.892]}, "saddle": {"mean_distance_from_N_to_its_3_nearest_Al_Å": [1.832, 1.834, 1.835, 1.836, 1.839]}, "barrier_eV": [2.477, 2.491, 2.496, 2.49, 2.467]}, "uniaxial_stress_along_[1 0 0]_unless_another_is_named": {"strain_%": [-1.0, 0.0, 1.0], "stress_GPa": [-4.31, 0.0, 4.23], "volume_change_per_unit_strain": 0.54, "lowest_form": {"direction": ["[1 1 0]", null, "[1 0 0]"], "mean_distance_from_N_to_its_4_nearest_Al_Å": [1.874, 1.875, 1.879]}, "saddle": {"direction": ["[1 1 0]", null, "[0 1 0]"], "mean_distance_from_N_to_its_3_nearest_Al_Å": [1.843, 1.835, 1.838]}, "barrier_eV": [2.414, 2.496, 2.467]}}, "run_times": ["r²SCAN relaxation and search for lower states of the perfect supercell, in the DFT code (190 atoms): 118 s on 8 vCPUs (AMD EPYC).", "r²SCAN relaxation and search for lower states, in the DFT code (191 atoms): 317 s on 8 vCPUs (Intel Xeon).", "r²SCAN relaxations and searches for lower states under strain of the perfect supercell, in the DFT code, 5 runs (190 atoms): 191 to 291 s each on 8 vCPUs (AMD EPYC).", "r²SCAN relaxations and searches for lower states under strain, in the DFT code (191 atoms): 858 s on 8 vCPUs (AMD EPYC).", "r²SCAN saddle search and search for lower states, in the DFT code (191 atoms): 372 s on 8 vCPUs (AMD EPYC).", "r²SCAN saddle searches and searches for lower states under strain, in the DFT code (191 atoms): 2,596 s on 8 vCPUs (Intel Xeon).", "HSE06 relaxation and search for lower states of the perfect supercell, in the DFT code (190 atoms): 35 s on one H200.", "HSE06 relaxation and search for lower states, in the DFT code (191 atoms): 5,195 s on 8 vCPUs (Intel Xeon).", "HSE06 saddle search and search for lower states, in the DFT code (191 atoms): 5,236 s on 8 vCPUs (Intel Xeon).", "PBEsol relaxation and search for lower states of the perfect supercell, in the DFT code (190 atoms): 55 s on 8 vCPUs (AMD EPYC).", "PBEsol relaxation and search for lower states, in the DFT code (191 atoms): 413 s on 8 vCPUs (Intel Xeon).", "PBEsol saddle search and search for lower states, in the DFT code (191 atoms): 313 s on 8 vCPUs (Intel Xeon)."]}